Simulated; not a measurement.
{"formula": "LaFe2Al", "space_group": "Pmma", "property": "magnetic moments under pressure", "method": {"name": "r²SCAN, from cells of slightly less and more volume with the shape and atoms relaxed, at 0 K", "program": "dft", "known_error": "In our tests of r²SCAN on three strongly magnetic metals, the net moment's fall with pressure was within 12% of the measured one in two of them, but three times too small in YFe₂, and in 29 crystals whose d ln m/d ln V was 1 or more, another meta-GGA found no magnetic order in half, and typically differed by a factor of two in the rest."}, "notes": ["The remaining notes are on the crystal's structure and ground state.", "r²SCAN puts the magnetic metals Cr, Fe and Co too low in energy beside many of their compounds, so one that has been made can seem unstable, most of all where that element is among its competing phases.", "r²SCAN can give a metal moments that are too large, or that the real one lacks, and can choose the wrong order."], "caution": "The crystal's structure or ground state is in some doubt; see the notes after the results.", "values": {"log_moment_slope_with_log_volume": 0.72, "hydrostatic_bulk_modulus_GPa": 66.9}, "structure": {"cell": {"a": 5.225, "b": 4.017, "c": 7.298}, "sites": [["La", "2e", 0.25, 0, 0.3246], ["Fe", "2b", 0, 0.5, 0], ["Fe", "2e", 0.25, 0, 0.9168], ["Al", "2f", 0.25, 0.5, 0.6977]], "relaxed_in": "r²SCAN", "starting_structure": "a calculated one from the Alexandria database"}, "ground_state": {"method": "r²SCAN", "program": "dft", "energy_above_hull_meV_per_atom": 68, "magnetic_order": "antiferromagnetic", "kind_of_order_is_decided_in_this_method": false}, "notes_on_the_results": {"notes": ["With 2% less and more volume (steps of 0.02 in ln V), and the shape and atoms relaxed, in the same magnetic order, the pressure changes by +1.43 and −1.25 GPa, which is a bulk modulus of 66.9 GPa. Each 1% of volume changes a by 0.44%, b by 0.12% and c by 0.44%.", "The integral of the spin density's size, which is 1.52 μB per atom, changes by −1.44% when squeezed and by +1.42% when stretched, so d ln m/d ln V is 0.72.", "The remaining notes are on the crystal's structure and ground state.", "The magnetic order is undecided, since the lowest states are too close to rank with confidence."]}, "run_times": {"this_property": ["r²SCAN relaxation in a fixed cell, 8 runs (16 atoms, 288 k-points, spin-polarised): from 21 s (1 step) to 54 s (4 steps) on 16 vCPUs (AMD EPYC), summing to 5.2 min."]}}